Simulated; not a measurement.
{"what": "Decomposition of Rh(CH2CHCH2)3 in the gas", "formula": "RhC9H15", "abbreviations": {"CH2CHCH2": "allyl"}, "about": "The first step by which one uncharged molecule falls into two, in the gas, which competes with atomic layer deposition. Routes of several steps, chains of radicals, reactions between molecules and those on surfaces weren't searched, and any of them can be far faster. The molecule is a precursor, a co-reactant or a possible by-product of a cycle that deposits a conductor, and may never have been made. Formulas show which atoms are joined, and no multiple bonds.", "method": {"program": "The DFT code, in Gaussian basis sets, with all electrons and scalar relativity (X2C), but for the values that are marked as in plane waves.", "search": "The learned potential OrbMol-v2 searched each species' shapes, conformers and spins. It also ranked the breaking of every bond outside a ring, and the usual eliminations, in which an atom or group moves through a ring of up to six to another that then leaves. It sought the saddles of up to six with low products. DFT followed the loss of each ligand from a metal, and what the potential found likeliest of the rest. Retro-ene steps, those that break two bonds of a ring, and most within one alkyl group weren't searched.", "structures": "The lowest few forms of each low spin, and the saddles, were relaxed in PBE0-D3(BJ), which also gave the harmonic vibrations. That used x2c-TZVPPall on C and H, and the energies' basis on other atoms.", "energies": "Single points on those structures, each with a search for lower electronic states, in x2c-TZVPPall (quadruple zeta from K on) with added diffuse functions, and with no counterpoise correction. Open shells are unrestricted, and so is a singlet where that lowers it. Each species has the spin that is lowest in ωB97M-V, which is the main method, and a saddle has the molecule's. ωB97M(2) is a double hybrid, which can fail badly for a partly filled d shell.", "CCSD(T)": "On restricted Hartree–Fock orbitals, in x2c-TZVPPall, plus MP2's change on going to x2c-QZVPPall with added diffuse functions. Hf to Hg instead have cc-pwCVTZ-PP and cc-pwCVQZ-PP, with core potentials. The valence is correlated, with any shells just under it. It isn't extrapolated to a complete basis.", "plane_waves": "Four functionals that are used on metals' surfaces are shown for comparison, and enter no rate. They are PAW single points on the same structures and spins, with 10 Å or more between periodic images, and cutoffs centred on 510 or 570 eV. RPBE has no dispersion, and optB88-vdW is close kin to rev-vdW-DF2, so their agreement shows little.", "thermal_terms": "An ideal gas of rigid rotors with unscaled harmonic vibrations, in one conformer. The entropy of modes under about 100 cm⁻¹ is damped by Grimme's formula. All the methods share these terms, and the spin–orbit shift.", "charges_and_bond_orders": "Intrinsic charges come from the DFT code's own form of intrinsic atomic orbitals, and bond orders are Wiberg–Mayer indices in similar orbitals.", "rates": "A channel with a saddle has transition-state theory's rate, with no tunnelling. One without is a rough ceiling, as no path was calculated: the equilibrium constant, times the rate at which its products would rejoin at every collision of hard spheres 5 Å across. That ceiling and kT/h cap every channel. A barrier to rejoining, a change of spin or the need to line up can make the real rate lower by powers of ten. Each is then slowed to 100 Pa of N2 by Lindemann and Hinshelwood's formula, with strong collisions and harmonic states. They're forward rates alone, and an error of 10 kJ/mol changes one 8-fold at 300 °C. The shared entropies' error can be tenfold too, and isn't in the spread."}, "check_against_measurements": "On 30 measured transition metals' bond enthalpies (nearly all to F, Cl or methyl, and none of them to Zr or Hf), ωB97M-V is off by a mean of 18 kJ/mol (4.8%), and passes the marks that were set beforehand. A check on 9 measured activation energies (of β-hydride elimination from alkyls of B, Al and Ga, and of the decay of SiH4, Si2H6 and GeH4) missed its marks, as only 5 gave a saddle in PBE0. With ωB97M-V added for such saddles, 9 of the same cases give one, and ωB97M-V is off by a mean of 10 kJ/mol (6.3%), and most on Si2H6, whose saddle lies under its products. Its changes between like molecules are 83% off, and too few are clear for a verdict. Those had too few cases like this molecule's fastest channel to check it. Against 5 measured rates of silanes' and aluminium alkyls' eliminations at high pressure, the rates were off by a mean factor of 18.1 in ωB97M-V, 19.8 in PBE0-D3(BJ) and 86.0 in r²SCAN-D4. As free-energy barriers, in ωB97M-V, 8 differences between them of over 0.2 eV (0.68 on average) were 29% off, and 100% had the right sign. So ωB97M-V missed our pass mark (tenfold, with differences under 50% off and 85% right in sign). No transition metal's rate was checked, nor the slowing at low pressure.", "searched": {"starts_of_the_molecule": 58, "channels_ranked_by_the_learned_potential": 7, "saddles_sought": 4, "saddles_that_it_found": 3}, "doubts": ["Some of these results are doubtful; see the notes after them."], "channels": [{"reaction": "Rh(CH2CHCH2)3 → Rh(CH2CHCH2)2 + CH2CHCH2", "how": "a ligand leaves the metal", "products_less_the_molecule": {"enthalpy_at_298_K_kJ_per_mol": {"ωB97M-V": 208.2, "PBE0-D3(BJ)": 203.0, "r²SCAN-D4": 208.7, "ωB97M(2)": 260.1, "CCSD(T)": 242.2}, "agreement": "They agree on its sign, and span 57 kJ/mol, or 27% of ωB97M-V's.", "the_same_in_plane_waves": {"rev-vdW-DF2": 233.7, "r²SCAN+rVV10": 214.6, "optB88-vdW": 225.0, "RPBE": 158.2}, "spin–orbit_shift_within_those_kJ_per_mol (self-consistent two-component PBE0's)": -3.8, "PBE0-D3(BJ)_entropy_at_298_K_and_1_bar_J_per_mol_K": 195}, "ceiling_on_the_forward_rate_at_300_°C": {"log10_per_s_in_100_Pa_of_N2": {"ωB97M-V": 1.0, "PBE0-D3(BJ)": 1.5, "r²SCAN-D4": 1.0, "ωB97M(2)": -3.7, "CCSD(T)": -2.1}, "in_ωB97M-V": {"at_high_pressure": {"log10_per_s": 1.0, "Arrhenius_energy_kJ_per_mol": 206, "log10_of_the_prefactor_per_s": 19.7}, "log10_of_the_share_of_10_Pa_of_this_reactant_that_this_step_alone_would_split_at_equilibrium": -2.4}}}, {"reaction": "Rh(CH2CHCH2)3 → Rh(CH2CHCH2) + CH2CHCH2CH2CHCH2", "how": "C and C join and leave the same Rh", "products_less_the_molecule": {"enthalpy_at_298_K_kJ_per_mol": {"ωB97M-V": 200.9, "PBE0-D3(BJ)": 214.2, "r²SCAN-D4": 250.8, "ωB97M(2)": 251.9, "CCSD(T)": 233.0}, "agreement": "They agree on its sign, and span 51 kJ/mol, or 25% of ωB97M-V's.", "the_same_in_plane_waves": {"rev-vdW-DF2": 237.3, "r²SCAN+rVV10": 260.4, "optB88-vdW": 230.2, "RPBE": 152.0}, "PBE0-D3(BJ)_entropy_at_298_K_and_1_bar_J_per_mol_K": 207}, "saddle": {"notes": "It's the lowest of 24 tries with the learned potential, refined in PBE0-D3(BJ). Only the potential's own saddle, which lies close by, was followed downhill to both sides. In ωB97M-V's enthalpy it lies below the separate products.", "over_the_molecule": {"enthalpy_at_298_K_kJ_per_mol": {"ωB97M-V": 120.9, "PBE0-D3(BJ)": 113.9, "r²SCAN-D4": 117.2, "ωB97M(2)": 120.3, "CCSD(T)": 118.7}, "agreement": "They agree on its sign, and span 7 kJ/mol, or 6% of ωB97M-V's.", "the_same_in_plane_waves": {"rev-vdW-DF2": 110.4, "r²SCAN+rVV10": 117.1, "optB88-vdW": 114.1, "RPBE": 108.1}, "PBE0-D3(BJ)_entropy_at_298_K_and_1_bar_J_per_mol_K": -9}, "in_PBE0-D3(BJ)": {"imaginary_wavenumber_cm⁻¹": 329, "breaking": [{"bond": "Rh–C", "length_Å": 2.3, "PBE0_order": 0.2}, {"bond": "Rh–C", "length_Å": 2.332, "PBE0_order": 0.15}], "forming": [{"bond": "C–C", "length_Å": 1.951, "PBE0_order": 0.66}], "atoms_Å": "Rh 0.000 0.000 0.000; C -0.123 -2.300 0.365; H -1.016 -2.530 -0.200; H 0.742 -2.925 0.185; C -0.170 -1.497 1.486; H 0.655 -1.487 2.187; C -1.336 -0.637 1.760; H -2.265 -1.113 1.464; H -1.374 -0.281 2.784; C 1.409 0.384 -1.495; H 2.043 -0.487 -1.628; H 1.042 0.815 -2.421; C 1.642 1.247 -0.385; H 1.415 2.307 -0.433; C 1.957 0.618 0.829; H 2.563 -0.282 0.819; H 2.001 1.200 1.743; C -1.775 1.115 1.022; H -2.795 0.898 1.322; H -1.348 1.906 1.632; C -1.558 1.246 -0.416; H -1.257 2.200 -0.831; C -1.814 0.103 -1.205; H -1.692 0.160 -2.279; H -2.539 -0.631 -0.870"}}, "forward_rate_at_300_°C": {"log10_per_s_in_100_Pa_of_N2": {"ωB97M-V": 1.5, "PBE0-D3(BJ)": 0.7, "r²SCAN-D4": -2.6, "ωB97M(2)": -2.7, "CCSD(T)": -1.0}, "in_ωB97M-V": {"at_high_pressure": {"log10_per_s": 1.5, "Arrhenius_energy_kJ_per_mol": 123, "log10_of_the_prefactor_per_s": 12.7}, "log10_of_the_share_of_10_Pa_of_this_reactant_that_this_step_alone_would_split_at_equilibrium": -1.9}}}, {"reaction": "Rh(CH2CHCH2)3 → RhH(CH2CHCH2)2 + CH2CCH2", "how": "an elimination", "products_less_the_molecule": {"enthalpy_at_298_K_kJ_per_mol": {"ωB97M-V": 177.6, "PBE0-D3(BJ)": 187.8, "r²SCAN-D4": 183.4, "ωB97M(2)": 208.2, "CCSD(T)": 192.8}, "agreement": "They agree on its sign, and span 31 kJ/mol, or 17% of ωB97M-V's.", "the_same_in_plane_waves": {"rev-vdW-DF2": 176.2, "r²SCAN+rVV10": 189.7, "optB88-vdW": 174.2, "RPBE": 119.5}, "spin–orbit_shift_within_those_kJ_per_mol (self-consistent two-component PBE0's)": 0.2, "PBE0-D3(BJ)_entropy_at_298_K_and_1_bar_J_per_mol_K": 182}, "saddle": "In 24 tries the learned potential found no saddle that joins these, which doesn't show that there is none. It has no rate."}], "these_channels_together": {"conditions": "10 Pa of the vapour in 100 Pa of N2. In ωB97M-V at 300 °C the fastest is Rh(CH2CHCH2)3 → Rh(CH2CHCH2) + CH2CHCH2CH2CHCH2, which has the rate of its saddle. It's for single molecules, with no oligomer counted.", "fastest_of_them_at_300_°C": {"ωB97M-V": "Rh(CH2CHCH2)3 → Rh(CH2CHCH2) + CH2CHCH2CH2CHCH2", "PBE0-D3(BJ)": "Rh(CH2CHCH2)3 → Rh(CH2CHCH2)2 + CH2CHCH2", "r²SCAN-D4": "Rh(CH2CHCH2)3 → Rh(CH2CHCH2)2 + CH2CHCH2", "ωB97M(2)": "Rh(CH2CHCH2)3 → Rh(CH2CHCH2) + CH2CHCH2CH2CHCH2", "CCSD(T)": "Rh(CH2CHCH2)3 → Rh(CH2CHCH2) + CH2CHCH2CH2CHCH2"}, "log10_of_the_forward_rate_per_s": {"100 °C": {"ωB97M-V": -7.6, "PBE0-D3(BJ)": -8.3, "r²SCAN-D4": -9.2, "ωB97M(2)": -14.7, "CCSD(T)": -12.1}, "200 °C": {"ωB97M-V": -1.8, "PBE0-D3(BJ)": -2.3, "r²SCAN-D4": -3.0, "ωB97M(2)": -7.4, "CCSD(T)": -5.3}, "300 °C": {"ωB97M-V": 1.6, "PBE0-D3(BJ)": 1.6, "r²SCAN-D4": 1.0, "ωB97M(2)": -2.7, "CCSD(T)": -1.0}, "400 °C": {"ωB97M-V": 3.9, "PBE0-D3(BJ)": 4.2, "r²SCAN-D4": 3.7, "ωB97M(2)": 0.6, "CCSD(T)": 2.1}}, "spread_across_methods_in_powers_of_ten": {"100 °C": 7.1, "200 °C": 5.6, "300 °C": 4.3, "400 °C": 3.6}, "°C_at_which_the_forward_rate_reaches_0.01_per_s": {"ωB97M-V": 195, "PBE0-D3(BJ)": 205, "r²SCAN-D4": 220, "ωB97M(2)": 320, "CCSD(T)": 270}, "°C_at_which_Rh(CH2CHCH2)3 → Rh(CH2CHCH2) + CH2CHCH2CH2CHCH2_alone_would_split_1%_of_10_Pa_of_its_reactant_at_equilibrium": {"ωB97M-V": 290, "PBE0-D3(BJ)": 330, "r²SCAN-D4": 440, "ωB97M(2)": 440, "CCSD(T)": 385}}, "species": [{"species": "Rh(CH2CHCH2)3", "spin_in_ωB97M-V": "singlet", "spins_relaxed_in_DFT": ["singlet"], "in_PBE0-D3(BJ)": {"ligands": [{"ligand": "CH2CHCH2", "count": 2, "distances_Å": {"Rh–C": [2.123, 2.188, 2.2]}, "summed_bond_order": 1.15, "intrinsic_charge_e": -0.29}, {"ligand": "CH2CHCH2", "count": 1, "distances_Å": {"Rh–C": [2.159, 2.199, 2.215]}, "summed_bond_order": 1.09, "intrinsic_charge_e": -0.24}], "centre's_charge_e": {"intrinsic": 0.8, "Bader": 0.53}, "dipole_moment_D": 0.41, "highest_filled_level_eV": -5.99, "orbital_gap_eV": 5.68, "zero_point_energy_kJ_per_mol": 561.8, "entropy_at_298_K_J_per_mol_K": 432, "atoms_Å": "Rh 0.000 0.000 0.000; C -0.704 -2.066 0.277; H -1.740 -2.005 0.587; H -0.495 -2.797 -0.495; C 0.322 -1.734 1.183; H 1.314 -2.149 1.037; C 0.153 -0.661 2.080; H -0.816 -0.466 2.520; H 1.001 -0.335 2.671; C 1.299 1.779 -0.015; H 1.069 2.303 -0.935; H 1.370 2.400 0.869; C 2.044 0.585 -0.074; H 2.592 0.256 0.803; C 1.845 -0.308 -1.141; H 1.633 0.072 -2.132; H 2.322 -1.280 -1.111; C -2.032 0.753 0.372; H -2.672 -0.121 0.384; H -2.188 1.452 1.185; C -1.544 1.246 -0.852; H -1.257 2.289 -0.923; C -1.148 0.358 -1.861; H -0.638 0.751 -2.733; H -1.673 -0.576 -2.008"}}, {"species": "Rh(CH2CHCH2)2", "spin_in_ωB97M-V": "doublet", "spins_relaxed_in_DFT": ["doublet"], "in_PBE0-D3(BJ)": {"ligands": [{"ligand": "CH2CHCH2", "count": 2, "distances_Å": {"Rh–C": [2.112, 2.174, 2.175]}, "summed_bond_order": 1.16, "intrinsic_charge_e": -0.38}], "centre's_charge_e": {"intrinsic": 0.75, "Bader": 0.55}, "atoms_Å": "Rh 0.000 0.000 0.000; C 0.658 -2.071 -0.068; H -0.275 -2.616 0.056; H 1.308 -2.444 -0.848; C 1.220 -1.386 1.025; H 2.274 -1.121 0.969; C 0.434 -0.740 1.998; H -0.520 -1.169 2.296; H 0.919 -0.130 2.748; C -1.163 1.830 0.168; H -2.149 1.453 0.430; H -0.826 2.679 0.748; C -0.668 1.649 -1.137; H 0.156 2.285 -1.458; C -0.940 0.496 -1.897; H -0.437 0.358 -2.844; H -1.906 0.006 -1.810"}}, {"species": "CH2CHCH2", "spin_in_ωB97M-V": "doublet", "in_PBE0-D3(BJ)": {"bond_lengths_Å": {"C–H": [1.08, 1.09], "C–C": [1.38]}, "atoms_Å": "C 0.000 0.000 0.000; H -0.491 -0.915 0.302; H 0.839 0.341 0.595; C -0.421 0.713 -1.101; H -1.267 0.323 -1.661; C 0.154 1.884 -1.545; H -0.220 2.401 -2.418; H 1.000 2.319 -1.027"}}, {"species": "Rh(CH2CHCH2)", "spin_in_ωB97M-V": "singlet", "spins_relaxed_in_DFT": ["singlet"], "in_PBE0-D3(BJ)": {"ligands": [{"ligand": "CH2CHCH2", "count": 1, "distances_Å": {"Rh–C": [2.014, 2.034, 2.034]}, "summed_bond_order": 2.03, "intrinsic_charge_e": -0.17}], "centre's_charge_e": {"intrinsic": 0.17, "Bader": 0.14}, "atoms_Å": "Rh 0.000 0.000 0.000; C 0.583 1.927 0.288; H 0.170 2.560 -0.496; H 0.484 2.335 1.291; C 1.698 1.083 0.010; H 2.463 0.861 0.748; C 1.585 0.370 -1.220; H 2.276 -0.449 -1.405; H 1.248 0.884 -2.119"}}, {"species": "CH2CHCH2CH2CHCH2", "spin_in_ωB97M-V": "singlet", "in_PBE0-D3(BJ)": {"bond_lengths_Å": {"C–H": [1.08, 1.09, 1.1], "C–C": [1.32, 1.49, 1.53]}, "atoms_Å": "C 0.000 0.000 0.000; H -0.006 -0.811 -0.721; H -0.392 0.954 -0.330; C 0.463 -0.175 1.229; H 0.452 0.666 1.921; C 1.029 -1.448 1.760; H 0.948 -2.232 1.002; H 0.444 -1.781 2.624; C 2.490 -1.299 2.198; H 3.076 -0.966 1.334; H 2.571 -0.514 2.956; C 3.056 -2.572 2.728; H 3.068 -3.412 2.037; C 3.519 -2.747 3.958; H 3.523 -1.936 4.679; H 3.912 -3.701 4.287"}}, {"species": "RhH(CH2CHCH2)2", "spin_in_ωB97M-V": "singlet", "spins_relaxed_in_DFT": ["singlet"], "in_PBE0-D3(BJ)": {"ligands": [{"ligand": "CH2CHCH2", "count": 2, "distances_Å": {"Rh–C": [2.123, 2.125, 2.182]}, "summed_bond_order": 1.19, "intrinsic_charge_e": -0.25}, {"ligand": "H", "count": 1, "distances_Å": {"Rh–H": [1.525]}, "summed_bond_order": 0.71, "intrinsic_charge_e": -0.03}], "centre's_charge_e": {"intrinsic": 0.53, "Bader": 0.38}, "atoms_Å": "Rh 0.000 0.000 0.000; C -0.473 1.051 1.853; H -1.508 0.745 1.981; H 0.153 0.967 2.730; C -0.137 1.948 0.833; H 0.805 2.485 0.887; C -0.833 1.913 -0.400; H -1.897 1.695 -0.418; H -0.486 2.544 -1.207; C -0.262 -1.426 -1.553; H -1.339 -1.570 -1.547; H 0.172 -1.304 -2.537; C 0.535 -1.986 -0.526; H 1.594 -2.137 -0.709; C 0.053 -2.034 0.787; H -1.008 -2.192 0.966; H 0.712 -2.315 1.597; H 0.905 0.536 -1.103"}}, {"species": "CH2CCH2", "spin_in_ωB97M-V": "singlet", "in_PBE0-D3(BJ)": {"bond_lengths_Å": {"C–H": [1.08], "C–C": [1.3]}, "atoms_Å": "C 0.000 0.000 0.000; H -0.101 0.753 0.773; H -0.840 -0.154 -0.668; C 1.090 -0.696 -0.121; C 2.181 -1.391 -0.241; H 2.994 -1.053 -0.872; H 2.307 -2.331 0.285"}}], "relaxed_again_in_plane_waves": {"method": "From the same search, relaxed in rev-vdW-DF2 with the spin held, and with vibrations by finite differences. Its entropy is harmonic, at 1 bar, with softer modes raised to 50 cm⁻¹.", "species": [{"species": "Rh(CH2CHCH2)3", "in_rev-vdW-DF2": {"spin": "singlet", "entropy_at_298_K_J_per_mol_K": 437, "wavenumbers_cm⁻¹_(imaginary_as_negative)": "82 118 147 168 189 195 297 316 323 332 355 369 378 388 398 531 545 557 725 744 747 750 760 772 857 860 878 889 902 907 909 911 917 956 959 968 998 1001 1006 1189 1192 1202 1206 1211 1213 1380 1383 1387 1458 1459 1462 1483 1484 1495 3028 3033 3035 3035 3035 3041 3042 3045 3067 3114 3115 3117 3118 3120 3124"}}]}, "notes_on_the_results": {"doubts": ["The total lacks Rh(CH2CHCH2)3 → RhH(CH2CHCH2)2 + CH2CCH2, which has no rate but may be faster.", "ωB97M-V's energy of Rh(CH2CHCH2)3 → Rh(CH2CHCH2)2 + CH2CHCH2 is 34 kJ/mol below CCSD(T)'s 261 (both electronic), so the main value is unsure.", "The energy of Rh(CH2CHCH2)3 → Rh(CH2CHCH2)2 + CH2CHCH2 by ωB97M(2) lies 51 kJ/mol outside the other functionals' 221 to 227 (all electronic). Either side may be wrong.", "ωB97M-V's energy of Rh(CH2CHCH2)3 → Rh(CH2CHCH2) + CH2CHCH2CH2CHCH2 is 32 kJ/mol below CCSD(T)'s 235 (both electronic), so the main value is unsure.", "The DFT code warned of CH2CHCH2 in CCSD(T) (reference not lowest), so that method's value is less sure."]}, "run_times": ["search over shapes, conformers and spins, with the learned potential OrbMol-v2 (25 atoms): 151 s on 16 vCPUs (AMD EPYC).", "rev-vdW-DF2 relaxations and vibrations in plane waves, in the DFT code (25 atoms): 889 s on 16 vCPUs (AMD EPYC).", "single points in four functionals in plane waves, in the DFT code, 3 runs (25 atoms): 70 to 80 s each on 16 vCPUs (AMD EPYC).", "PBE0-D3(BJ) relaxations and vibrations, in the DFT code (25 atoms): 127 s on 16 vCPUs (AMD EPYC).", "single points in four functionals, with PBE0's charges and bond orders, in the DFT code, 2 runs (25 atoms): 112 to 117 s each on 16 vCPUs (AMD EPYC).", "survey of the ways to fall apart, with the learned potential OrbMol-v2 (25 atoms): 38 s on 16 vCPUs (Intel Xeon).", "PBE0 single points without and with spin–orbit coupling, in the DFT code, 3 runs (18 to 25 atoms): 12 to 15 s each on 8 vCPUs (AMD EPYC).", "CCSD(T) in a triple-zeta basis, and MP2 in a quadruple-zeta one, in the DFT code, 2 runs (25 atoms): 35 to 36 s each on one H200.", "search over shapes, conformers and spins, with the learned potential OrbMol-v2, 6 runs (7 to 18 atoms): 23 to 208 s each on 4 vCPUs (AMD EPYC).", "PBE0-D3(BJ) relaxations and vibrations, in the DFT code, 2 runs (17 to 18 atoms): 169 to 322 s each on 8 vCPUs (AMD EPYC).", "single points in four functionals, with PBE0's charges and bond orders, in the DFT code, 2 runs (17 to 18 atoms): 101 to 401 s each on 8 vCPUs (AMD EPYC).", "PBE0 single points without and with spin–orbit coupling, in the DFT code, 5 runs (7 to 17 atoms): 3 to 130 s each on 4 vCPUs (AMD EPYC).", "CCSD(T) in a triple-zeta basis, and MP2 in a quadruple-zeta one, in the DFT code, in which at least one calculation stopped for want of memory (17 atoms): 220 s on 16 vCPUs (AMD EPYC).", "CCSD(T) in a triple-zeta basis, and MP2 in a quadruple-zeta one, in the DFT code (17 atoms): 2,239 s on 32 vCPUs (AMD EPYC).", "single points in four functionals in plane waves, in the DFT code, 6 runs (7 to 18 atoms): 64 to 289 s each on 8 vCPUs (AMD EPYC).", "PBE0-D3(BJ) relaxations and vibrations, in the DFT code, 4 runs (7 to 16 atoms): 21 to 93 s each on 4 vCPUs (AMD EPYC).", "single points in four functionals, with PBE0's charges and bond orders, in the DFT code, 4 runs (7 to 16 atoms): 17 to 273 s each on 4 vCPUs (AMD EPYC).", "CCSD(T) in a triple-zeta basis, and MP2 in a quadruple-zeta one, in the DFT code, 3 runs (8 to 9 atoms): 17 to 36 s each on 8 vCPUs (AMD EPYC).", "search for a saddle point, with the learned potential OrbMol-v2, 4 runs (25 atoms): 200 to 501 s each on 16 vCPUs (AMD EPYC, Intel Xeon).", "CCSD(T) in a triple-zeta basis, and MP2 in a quadruple-zeta one, in the DFT code, 2 runs (16 to 18 atoms): 54 to 294 s each on 16 vCPUs (AMD EPYC).", "PBE0-D3(BJ) saddle search and vibrations, in the DFT code (25 atoms): 92 s on 16 vCPUs (AMD EPYC).", "CCSD(T) in a triple-zeta basis, and MP2 in a quadruple-zeta one, in the DFT code (7 atoms): 6 s on 4 vCPUs (AMD EPYC)."]}